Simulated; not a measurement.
{"material": "amorphous La₀.₈Ga₀.₂O₁.₅ on GaN", "family": "amorphous insulators on GaN and silicon carbide", "design": {"channel": "GaN", "host": "La", "guest": "Ga", "share": 0.2, "nitrogen": 0}, "what": "one cell of amorphous La₀.₈Ga₀.₂O₁.₅", "formula": "Ga8La32O60", "method": "Quenched from the melt with the learned potential PET-MAD, which also gave the vibrations, and relaxed with its cell in r²SCAN (our DFT code). The gap with vibrations is from one snapshot, so its difference from the gap at rest is noisy. A gap is at Γ. It passes over one filled level for every 20 anions, and up to as many empty ones that are spread over fewer than ten atoms. The optical permittivity is from r²SCAN in VASP.", "check_against_measurements": {"summary": "Barriers for holes were compared with 18 photoemission values from three groups, mostly of simple oxides on GaN. A change of insulator within one group's values was 0.63 eV off, against 1.03 eV for predicting no change, but among the metal oxides alone it was hardly better than predicting no change. Barriers for electrons failed the same check (1.6 eV off, no better than no change), and oxynitrides, the interface's own dipole and the other properties are unchecked.", "properties": {"barrier for holes": {"bar": "missed, with an error in a change of 0.63 eV, where 0.5 was allowed and predicting no change gives 1.03", "least_change_taken_as_resolved": "0.65 eV"}}, "failed": {"barrier for electrons": "an error in a change of 1.63 eV, against a bar of 0.50 and 1.60 for predicting no change"}}, "known_limit": "Against 12 measured cases on GaN and SiC, ten of this method's conduction edges were within about 0.8 eV, as often high as low. MgO's was about 3 eV too low, and that of an oxide of Al and Ti 1.5 eV too high. So a change in the barrier for electrons between insulators was no better than predicting none.", "caveats": ["By our own rule, a cell is partly crystallised if its cations' strongest Bragg peak is over half a perfect crystal's. Glassy ones have 0.15 to 0.4 of it, and some lie between.", "The hybrid's gaps of these glasses can miss those of real films by about 2 eV either way. Silica's is 9.9 eV against a measured 8.9 (Afanas'ev and Stesmans, 2000), and MgO's barriers on GaN are 2.3 eV for holes and 0.1 for electrons, against a measured 1.2 and 2.8 (Supardan and colleagues, 2019)."], "quench_ps": 13.8, "partly_crystallised": false, "density_g_cm3": 5.913, "optical_permittivity_zz": 4.075, "gap_ev": {"r2scan": 3.677, "hse06": 4.651, "dielectric_dependent_pbe0": 5.345, "dielectric_dependent_pbe0_with_vibrations": 5.026}, "cations": {"Ga": {"anions_around": 4.0, "median_bond_angstrom": 1.854}, "La": {"anions_around": 6.438, "median_bond_angstrom": 2.46}}, "largest_force_left_ev_angstrom": 0.035, "structure_from_learned_potential": {"lattice_angstrom": [[11.883, 0.0, 0.0], [0.0, 11.883, 0.0], [0.0, 0.0, 11.883]], "sites_fractional": [["Ga", 0.976, 0.0379, 0.4602], ["La", 0.4921, 0.8679, 0.7808], ["Ga", 0.897, 0.8598, 0.2634], ["La", 0.2859, 0.7689, 0.5817], ["La", 0.261, 0.0582, 0.5448], ["O", 0.8788, 0.3847, 0.5396], ["O", 0.5674, 0.7699, 0.1592], ["La", 0.7204, 0.7325, 0.0513], ["O", 0.5706, 0.395, 0.1788], ["O", 0.1351, 0.228, 0.9026], ["O", 0.5841, 0.9504, 0.3608], ["O", 0.2906, 0.2134, 0.6989], ["O", 0.3576, 0.3394, 0.3619], ["La", 0.5515, 0.4471, 0.8739], ["O", 0.3287, 0.8989, 0.4468], ["O", 0.7443, 0.4367, 0.3261], ["O", 0.6868, 0.556, 0.747], ["O", 0.637, 0.3258, 0.5333], ["La", 0.9318, 0.2662, 0.9598], ["O", 0.9813, 0.963, 0.7971], ["La", 0.5494, 0.4348, 0.3657], ["O", 0.1724, 0.4998, 0.5231], ["Ga", 0.5197, 0.0895, 0.3543], ["O", 0.443, 0.1283, 0.4833], ["La", 0.9683, 0.8083, 0.6551], ["O", 0.837, 0.6113, 0.1707], ["La", 0.238, 0.7417, 0.888], ["La", 0.4548, 0.9254, 0.0927], ["O", 0.8732, 0.2655, 0.2101], ["O", 0.3809, 0.6071, 0.5077], ["O", 0.0644, 0.7032, 0.9814], ["O", 0.6141, 0.2765, 0.7912], ["O", 0.2023, 0.1105, 0.3569], ["La", 0.2285, 0.3916, 0.0212], ["O", 0.618, 0.0391, 0.0606], ["La", 0.7577, 0.4303, 0.1318], ["La", 0.0437, 0.174, 0.2267], ["La", 0.2784, 0.5118, 0.6926], ["O", 0.8469, 0.1815, 0.7887], ["O", 0.521, 0.8124, 0.5796], ["La", 0.4939, 0.2447, 0.6353], ["O", 0.4216, 0.3522, 0.9802], ["O", 0.459, 0.439, 0.6976], ["O", 0.8121, 0.8074, 0.378], ["O", 0.7615, 0.7731, 0.634], ["La", 0.0128, 0.5528, 0.8518], ["La", 0.5235, 0.2326, 0.1017], ["La", 0.7716, 0.0804, 0.1637], ["O", 0.416, 0.1127, 0.2326], ["O", 0.6257, 0.6159, 0.4346], ["La", 0.788, 0.2675, 0.4027], ["O", 0.3869, 0.6869, 0.7397], ["O", 0.6224, 0.5619, 0.0191], ["La", 0.9953, 0.899, 0.9892], ["O", 0.0892, 0.9422, 0.5044], ["O", 0.2281, 0.5384, 0.8814], ["O", 0.72, 0.2452, 0.0238], ["O", 0.8296, 0.8873, 0.1225], ["O", 0.4137, 0.7829, 0.9677], ["La", 0.4928, 0.7717, 0.3589], ["La", 0.0561, 0.3428, 0.5255], ["La", 0.5476, 0.6195, 0.6119], ["O", 0.4491, 0.0338, 0.9068], ["O", 0.2155, 0.2604, 0.1727], ["O", 0.1771, 0.7104, 0.4107], ["O", 0.0305, 0.5223, 0.3421], ["Ga", 0.1492, 0.2575, 0.7524], ["La", 0.0412, 0.6064, 0.1554], ["La", 0.6834, 0.9228, 0.5397], ["La", 0.2649, 0.0608, 0.8665], ["O", 0.9556, 0.0897, 0.0635], ["O", 0.4477, 0.5866, 0.2822], ["O", 0.0324, 0.8054, 0.2102], ["O", 0.6069, 0.0264, 0.6982], ["O", 0.0996, 0.3986, 0.7184], ["O", 0.1881, 0.9276, 0.9775], ["O", 0.9513, 0.6461, 0.5448], ["O", 0.0278, 0.4385, 0.0299], ["O", 0.8727, 0.0235, 0.5792], ["La", 0.2749, 0.5256, 0.3466], ["Ga", 0.3046, 0.2109, 0.292], ["Ga", 0.7475, 0.701, 0.772], ["La", 0.1937, 0.8811, 0.3075], ["O", 0.8643, 0.42, 0.8614], ["O", 0.3477, 0.8111, 0.2189], ["O", 0.1353, 0.7038, 0.7124], ["O", 0.931, 0.0088, 0.3107], ["O", 0.2986, 0.9355, 0.7167], ["O", 0.9802, 0.1918, 0.4229], ["La", 0.4394, 0.6235, 0.0996], ["Ga", 0.0734, 0.6093, 0.4653], ["O", 0.6587, 0.7901, 0.8642], ["Ga", 0.9402, 0.0844, 0.7112], ["La", 0.8164, 0.6117, 0.396], ["La", 0.6642, 0.1038, 0.8659], ["La", 0.7748, 0.3712, 0.7006], ["O", 0.6361, 0.1804, 0.2971], ["O", 0.2455, 0.5482, 0.147], ["O", 0.0644, 0.1655, 0.6558], ["O", 0.8918, 0.7093, 0.8249]]}, "structure_after_r2scan": {"lattice_angstrom": [[12.284, 0.119, 0.26], [0.119, 11.354, -0.043], [0.26, -0.043, 12.012]], "sites_fractional": [["Ga", 0.9764, 0.0404, 0.4642], ["La", 0.4885, 0.872, 0.7773], ["Ga", 0.9075, 0.8598, 0.2664], ["La", 0.2829, 0.7726, 0.5894], ["La", 0.258, 0.0751, 0.5398], ["O", 0.8484, 0.3976, 0.5425], ["O", 0.5718, 0.7666, 0.1647], ["La", 0.7181, 0.7538, 0.0369], ["O", 0.577, 0.4277, 0.1779], ["O", 0.1283, 0.2242, 0.8953], ["O", 0.6004, 0.9657, 0.3751], ["O", 0.2783, 0.2384, 0.6901], ["O", 0.3727, 0.3326, 0.2909], ["La", 0.5321, 0.4725, 0.8666], ["O", 0.3305, 0.9026, 0.4512], ["O", 0.7462, 0.4462, 0.3261], ["O", 0.6811, 0.5561, 0.74], ["O", 0.6301, 0.3154, 0.5314], ["La", 0.9375, 0.2571, 0.9617], ["O", 0.9811, 0.959, 0.8012], ["La", 0.5552, 0.4352, 0.3672], ["O", 0.1732, 0.4773, 0.5052], ["Ga", 0.5189, 0.1014, 0.3561], ["O", 0.4324, 0.1493, 0.4772], ["La", 0.9757, 0.8042, 0.659], ["O", 0.8468, 0.6149, 0.1163], ["La", 0.2482, 0.7241, 0.8959], ["La", 0.4592, 0.9212, 0.0878], ["O", 0.8684, 0.2644, 0.2066], ["O", 0.3733, 0.5952, 0.5182], ["O", 0.0699, 0.6962, 0.9829], ["O", 0.6083, 0.2891, 0.8071], ["O", 0.2028, 0.1111, 0.3493], ["La", 0.226, 0.3893, 0.0236], ["O", 0.6433, 0.9878, 0.0444], ["La", 0.7613, 0.4403, 0.1223], ["La", 0.0373, 0.176, 0.2268], ["La", 0.2732, 0.4894, 0.6797], ["O", 0.8405, 0.175, 0.7979], ["O", 0.5288, 0.817, 0.5863], ["La", 0.5023, 0.2309, 0.644], ["O", 0.423, 0.3954, 0.0077], ["O", 0.4526, 0.4312, 0.6937], ["O", 0.8411, 0.7905, 0.3841], ["O", 0.7752, 0.7564, 0.6176], ["La", 0.007, 0.5523, 0.8601], ["La", 0.5173, 0.2589, 0.1166], ["La", 0.7639, 0.0769, 0.1628], ["O", 0.4282, 0.0948, 0.228], ["O", 0.6191, 0.623, 0.4379], ["La", 0.7849, 0.27, 0.4], ["O", 0.3871, 0.6875, 0.7407], ["O", 0.6308, 0.5698, 0.003], ["La", 0.0052, 0.8943, 0.9936], ["O", 0.0916, 0.9468, 0.5042], ["O", 0.2289, 0.5174, 0.8698], ["O", 0.7057, 0.2293, 0.0356], ["O", 0.8393, 0.8824, 0.1322], ["O", 0.4214, 0.7642, 0.9687], ["La", 0.4956, 0.7831, 0.3601], ["La", 0.0268, 0.3592, 0.5368], ["La", 0.537, 0.6118, 0.6108], ["O", 0.4515, 0.046, 0.9133], ["O", 0.2193, 0.2159, 0.1393], ["O", 0.1796, 0.708, 0.416], ["O", 0.0088, 0.5276, 0.3505], ["Ga", 0.1369, 0.2602, 0.748], ["La", 0.0322, 0.6041, 0.161], ["La", 0.6897, 0.9229, 0.5456], ["La", 0.2677, 0.0676, 0.8722], ["O", 0.9599, 0.0851, 0.0713], ["O", 0.4449, 0.5914, 0.2961], ["O", 0.0445, 0.815, 0.2082], ["O", 0.6033, 0.0413, 0.6933], ["O", 0.0804, 0.4065, 0.7204], ["O", 0.1935, 0.9213, 0.9676], ["O", 0.9717, 0.6188, 0.5701], ["O", 0.0309, 0.4244, 0.0377], ["O", 0.875, 0.0207, 0.5848], ["La", 0.2802, 0.5189, 0.3403], ["Ga", 0.3033, 0.1926, 0.2632], ["Ga", 0.7481, 0.7015, 0.7613], ["La", 0.1998, 0.8822, 0.3107], ["O", 0.861, 0.4184, 0.876], ["O", 0.3554, 0.8194, 0.2233], ["O", 0.1407, 0.7104, 0.7186], ["O", 0.9224, 0.0159, 0.3202], ["O", 0.3075, 0.9559, 0.7112], ["O", 0.9795, 0.2009, 0.4258], ["La", 0.4607, 0.6062, 0.1102], ["Ga", 0.0771, 0.6058, 0.4625], ["O", 0.6591, 0.8063, 0.8421], ["Ga", 0.9377, 0.0814, 0.7148], ["La", 0.8142, 0.6033, 0.4439], ["La", 0.6588, 0.0976, 0.8758], ["La", 0.7703, 0.3658, 0.7211], ["O", 0.6237, 0.2022, 0.2921], ["O", 0.2318, 0.5443, 0.1526], ["O", 0.0549, 0.1682, 0.655], ["O", 0.8833, 0.708, 0.822]]}, "run_times": ["r²SCAN and HSE06 on the channel's crystal in our DFT code (4 atoms): 11 s on 16 vCPUs (Intel Xeon).", "melt, quench and vibrations of the glass with PET-MAD, 6 runs (100 atoms): 1,781 to 2,441 s each on 4 vCPUs (AMD EPYC).", "r²SCAN relaxation of the glass in our DFT code, 6 runs (100 atoms): 227 to 1,000 s each on 16 vCPUs (AMD EPYC, Intel Xeon).", "levels of the glass in our DFT code, once with HSE06 and twice with dielectric-dependent PBE0, 6 runs (100 atoms): 299 to 609 s each on 16 vCPUs (AMD EPYC).", "melt and quench of the insulator on the channel with PET-MAD, 10 runs (277 atoms): 697 to 1,964 s each on 16 vCPUs (AMD EPYC, Intel Xeon).", "r²SCAN relaxation of the stack in our DFT code, 10 runs (367 atoms): 498 to 1,715 s each on 16 vCPUs (AMD EPYC, Intel Xeon)."]}